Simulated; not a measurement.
{"formula": "AgBi2RuO6", "space_group": "R3", "property": "refractive index and optical absorption", "method": {"name": "r²SCAN by independent particles, moved to HSE06's gap, without excitons, local fields, phonons or spin–orbit coupling", "program": "dft", "known_error": "We have no test on magnets, and in our tests on 54 other crystals with direct gaps over 1.2 eV, it missed the refractive index measured below the gap by 3% on average."}, "notes": ["Spin–orbit coupling, which is left out, may change the gap and this spectrum.", "The onsets share the error of HSE06's gap. In our one test on a magnet of a 4d or 5d metal HSE06's gap was about 2 eV wider than the measured one, and in 44 magnetic insulators of 3d metals it missed by 0.7 eV on average.", "The remaining notes are on the crystal's structure and ground state.", "With spin–orbit coupling a gap in r²SCAN is usually too narrow, so it needn't be nearer the real one than the gap without.", "The magnetic orders were compared without spin–orbit coupling, which is strong on Ru, and can change which is lowest.", "r²SCAN can choose the wrong magnetic order, or give one to a crystal that really has none."], "caution": "Some of these results are doubtful; see the notes after them.", "values": {"refractive_index_at_long_wavelengths": 2.97, "electronic_permittivity": 8.82, "refractive_index_at_589_nm": 3.62, "refractive_index_at_589_nm_by_polarisation": {"across c": 3.87, "along c": 3.09}, "birefringence_at_long_wavelengths": 0.3, "birefringence_at_589_nm": 1.085, "abbe_number": null, "onset_of_direct_absorption_at_1_per_μm_eV": 1.76, "onset_above_band_gap_eV": 0.08, "onset_of_direct_absorption_at_10_per_μm_eV": 1.85, "direct_absorption_at_589_nm_per_μm": 30, "efficiency_of_an_ideal_solar_cell_0.5_μm_thick_by_direct_absorption_percent": 26.3}, "structure": {"cell": {"a": 5.834, "c": 14.26}, "sites": [["Ag", "3a", 0, 0, 0], ["Bi", "3a", 0, 0, 0.2371], ["Bi", "3a", 0, 0, 0.7505], ["Ru", "3a", 0, 0, 0.5366], ["O", "9b", 0.0736, 0.3526, 0.1357], ["O", "9b", 0.0718, 0.6602, 0.2946]], "relaxed_in": "r²SCAN", "starting_structure": "a calculated one from the Alexandria database"}, "ground_state": {"method": "r²SCAN", "program": "dft", "energy_above_hull_meV_per_atom": 47, "magnetic_order": "antiferromagnetic"}, "notes_on_the_results": {"notes": ["Every transition is moved up by 0.89 eV, which makes the least direct gap 1.75 eV, as in HSE06. The band gap in HSE06 is 1.68 eV, and without phonons nothing is absorbed between the two.", "The transition across r²SCAN's least direct gap is weak: its Kane energy 2|p|²/m is 0.05 eV, as a mean over polarisations (0.08 across c and 0.01 along c). No transition at that point up to 3.0 eV higher has a mean Kane energy of 1 eV. But absorption is strong just above that gap, so the transition across the least direct gap doesn't describe the edge.", "The polarisations' onsets lie close together: their spread, from where one reaches 1 per μm to where all do, is 0.05 eV.", "Up to 9 eV, the mean ε₂, smoothed, has peaks of 10 at 2.2 eV and 7.7 at 6.9 eV.", "Light of 589 nm lies above the direct gap, so the index there is the real part of a complex one, which we haven't tested and which can change fast with the wavelength. The mean index doesn't rise from 656 nm to 486, where it is 4.15 and 2.57, so it has no Abbe number.", "Sunlight (AM1.5G) offers 23.1 mA/cm² above the band gap of 1.68 eV, of which a film 500 nm thick on a mirror, with no reflection at its front, absorbs 20.7 by direct transitions. With only the radiative loss of a perfect absorber with that gap, a film's efficiency would be 26.3%. That is as uncertain as the absorption near the edge.", "The shift exceeds the gap that it corrects, so the strength of the absorption near the edge is uncertain. Where that absorption is strong, the index is uncertain too, even at long wavelengths. In a magnet one shift for all transitions is crude, and those within an ion's own shell, which colour many such crystals, are missing. Its magnetic order, with its orbitals, has less symmetry than the given structure, and so adds to any difference between polarisations. Domains, or warmth, would average that part out. With Bi, spin–orbit coupling could lower the edge by anything from almost nothing to about 1.2 eV, depending on which states form it. If p, d or f levels of Bi form a band edge, spin–orbit coupling mixes them, which can brighten a weak or forbidden transition, though not one that parity forbids.", "The order of its spins splits polarisations that the given structure makes alike, so the spread of the onsets is unsure, and the birefringence may owe something to that order.", "The remaining notes are on the crystal's structure and ground state.", "A non-collinear magnetic order, of which none was calculated, is likely to be lower.", "In its magnetic order, a distortion strains the crystal by up to 1.7% and shifts atoms by up to 0.06 Å, which is averaged out in the structure that is given.", "Without a U, the gap in r²SCAN of a compound with moments on an open d shell can be several times too narrow."]}, "run_times": {"this_property": ["HSE06 single point with band energies (20 atoms, 24 k-points, bands at 9 k-points, spin-polarised): 2.6 min on 16 vCPUs (AMD EPYC).", "r²SCAN single point with independent-particle optics, 2 runs (20 atoms, 150 k-points, spin-polarised): 1.8 min (1 k-point for the optics, 36 empty bands) and 39 min (71 empty bands) on 16 vCPUs (AMD EPYC).", "Together these used 11 vCPU-hours."]}}